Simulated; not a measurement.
{"formula": "CaIn2S4", "space_group": "Cccm", "property": "point defect", "of": {"defect": "interstitial S"}, "method": {"name": "r²SCAN supercell at one k-point, searched from several starting structures in PBEsol, corrected for its size, and set against HSE06's band edges", "program": "VASP 6.6.1, with our DFT code for the band edges and the permittivity, and pydefect 0.10.1 for the correction"}, "notes": ["Charges from +4 to −2 were calculated, in a supercell of 56 atoms whose images lie 12.1 Å apart. There, at one mean-value k-point, away from Γ, VASP relaxed 19 defect structures with PBEsol, and then, with r²SCAN, the best at each charge that the defect held. A relaxation stops, often at its first step in the second functional, once it is predicted to gain under 4 meV more in the first or 8 meV in the second, and that gain is counted. One that runs out of steps may have up to 50 meV left. The size correction (after Kumagai and Oba) uses a static permittivity of 10.2 to 14.9 by axis.", "The remaining notes are on the crystal's structure and ground state.", "The gap in r²SCAN is typically 20 to 30% too narrow, by our tests."], "caution": "Some of these results are doubtful; see the notes after them.", "values": {"host_band_gap_eV": 3.11, "stable_charges": [2, 0, -2], "further_charges_may_be_stable": true, "transition_levels": [{"charges": "+2/0", "above_valence_band_eV": 0.93, "below_conduction_band_eV": 2.18}, {"charges": "0/-2", "above_valence_band_eV": 1.82, "below_conduction_band_eV": 1.29}], "formation_energy_with_fermi_level_at_valence_band_top_eV": {"+4": -0.08, "+3": -0.38, "+2": -0.6, "+1": 0.34, "0": 1.25, "-1": 3.64, "-2": 4.89}, "formation_energy_with_fermi_level_in_mid_gap_eV": 1.25, "growth_for_these_energies": {"favours_the_defect": "most", "chemical_potentials_from_elements_at_0_K_eV": {"S": 0.0}, "in_equilibrium_with": ["the phases into which the crystal would decompose, in its place", "elemental S"]}, "opposite_growth": {"chemical_potentials_from_elements_at_0_K_eV": {"S": -1.03}, "in_equilibrium_with": ["the phases into which the crystal would decompose, in its place", "solid In₂S₃ from the Materials Project", "solid InS from the Materials Project"], "adds_to_formation_energy_eV": 1.03}, "capture_of_a_carrier": {"charge_before": 2, "captures": "electron", "zero_phonon_line_eV": 2.16, "relaxation_energy_eV": 1.74, "mean_phonon_energy_meV": 23, "huang_rhys_factor": 76.7, "classical_barrier_to_nonradiative_capture_eV": 0.03, "emission_peak_if_radiative_eV": null, "emission_width_at_300_K_eV": null}}, "structure": {"cell": {"a": 6.544, "b": 10.208, "c": 10.259}, "sites": [["Ca", "4a", 0, 0, 0.25], ["In", "8l", 0.0036, 0.2813, 0], ["S", "8k", 0.25, 0.25, 0.1818], ["S", "8l", 0.2117, 0.9292, 0]], "relaxed_in": "r²SCAN", "starting_structure": "a calculated one from the Open Quantum Materials Database"}, "ground_state": {"method": "r²SCAN", "program": "our DFT code", "energy_above_hull_meV_per_atom": 41, "magnetic_order": "none"}, "notes_on_the_results": {"notes": ["Aligned by the mean electrostatic potential, HSE06's valence-band top lies 0.39 eV below r²SCAN's, and its conduction-band bottom 0.09 eV above r²SCAN's, whose gap is 2.63 eV with the supercell's settings. Unless it is said below, a deep level stays put while those edges move, so its depth changes by that edge's shift.", "The level (+2/0) takes more than one electron at once, but there the charge +1 lies 0.02 eV higher, so near that a negative U isn't shown. The level (0/−2) takes more than one electron at once (negative U), and there the charge −1 lies 0.57 eV higher.", "At a charge of −2, it has 2 In at 2.58 Å and 2 Ca at 2.85 Å. At a charge of 0, it has 1 S at 2.04 Å and 1 In at 2.46 Å, and one S atom has moved 1.0 Å away from it. At a charge of +2, it has 2 S at 2.05 to 2.13 Å, and 2 In atoms have moved 0.8 to 1.1 Å away from it.", "At a charge of +4 it or the atoms near it can rearrange, but the best such structure that was found misses being stable by 0.53 eV where it comes nearest: it has 2 S at 2.08 Å, and 2 In atoms have moved 0.8 to 1.1 Å away from it.", "These energies put the crystal 41 meV per atom above its competing phases of other formulas, so it is taken as level with them, which narrows the chemical potentials' range or fixes them.", "At a charge of +2 the defect can capture an electron from the conduction-band bottom, which frees 2.16 eV. The atoms then move, by 11.4 amu^½ Å in mass-weighted distance, and give 1.74 eV to phonons, so the emission peaks at 0.42 eV. Of that relaxation, 0.17 eV is the correction for the cell's size, mostly for the ions' polarisation beyond it. The motion and its forces are only those within the cell. By the forces that set off that motion, the phonons' mean energy is 23 meV, and so the Huang–Rhys factor is 77. That makes the band 0.47 eV wide at half its height in the cold, and 0.73 eV at 300 K. The two states' parabolas cross 0.03 eV up, which is the classical barrier to capture without light. Any error in HSE06's gap passes into these energies. This capture is at the level (+2/+1), 0.95 eV above the valence-band top and 2.16 eV below the conduction-band bottom. That isn't among the levels above, since the state at a charge of +1 misses being stable by 0.02 eV where it comes nearest. In that state, with one unpaired electron and 47% of the atoms' spin on one S, it has 1 S at 2.01 Å. Stiff modes rule the phonons' mean energy, so the Huang–Rhys factor is a lower bound. By these energies so much of what the capture frees goes to phonons that it would hardly give light, so its peak and width are only for information. In our tests in GaN, this method's emission peaks were 0.15 to 0.9 eV too low.", "At a charge of +4 at least one starting structure didn't settle, or rearranged the whole cell, and is left out.", "With the Fermi level less than 0.30 eV above the valence-band top, or less than 0.66 eV below the conduction-band bottom, its energy is below zero, so it would form until it had pushed the Fermi level back.", "The size correction reaches 2.5 eV, so the energy at a charge of +4 and +3 is less sure. Each charge's spin was chosen at a k-point that splits degenerate levels, and in PBEsol unless another came close there, so a higher one may be the true one. Only its likeliest places were calculated, so a lower one may have been missed. Only the nearest neighbours are listed, so longer bonds may be left out. HSE06 often makes so wide a gap too narrow, by a few tenths of an eV or, in the widest, by over 2 eV, so levels may lie further from one edge or both than is given, and one just inside the true gap may be missed. The edges' error also passes into the formation energies of charged states, and of those with a shallow or localised carrier."], "on_the_method": {"known_error": "This sort of defect wasn't checked systematically, but donors' levels deeper than 0.1 eV were 0.4 eV from measured ones on average, and anion vacancies' 0.6 eV; formation energies were 0.5 eV off for Schottky and Frenkel pairs, nearly all in halides, and a like calculation of neutral oxygen vacancies was 0.8 eV off."}}, "run_times": {"this_property": ["Our DFT code, r²SCAN single point (14 atoms, 32 k-points): 16 s on 4 vCPUs (Intel Xeon).", "Our DFT code, HSE06 single point with band energies (14 atoms, 32 k-points, bands at 4 k-points): 4.3 min on 16 vCPUs (Intel Xeon).", "Our DFT code, r²SCAN single point with band energies (14 atoms, 75 k-points, bands at 4 k-points): 28 s on 4 vCPUs (Intel Xeon).", "Our DFT code, r²SCAN DFPT Γ-point phonons, permittivity and Born charges with their ground state (14 atoms, 48 k-points, further k-points of its own for the field's response): 32 s on 16 vCPUs (AMD EPYC).", "pydefect, finite-size charge corrections, 23 runs: 2 to 4 s each on 4 vCPUs (AMD EPYC), summing to 66 s.", "Its runs, timed or not, include those on the perfect crystal, and any on an element, but not those behind its hull of competing phases."]}}